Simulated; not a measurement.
{"material": "amorphous SiO₂/largely crystalline HfO₂ with an oxide layer of 50% Al and 50% Ba", "family": "dipole layers between amorphous silica and largely crystalline hafnia", "design": {"dopant": "Ba", "codopant": "Al", "share": 50}, "added_cations_1e14_per_cm2": {"Al": 3.63, "Ba": 3.63}, "method": "Learned potentials made this structure. NEP89 quenched the two films, and PET-MAD relaxed them, and then, with every mass set to 25 u, melted the middle of the stack at 5000 K, held it at 3200 K for 4.5 ps, cooled it to 1400 K in 9 ps and then to 100 K, and relaxed it. r²SCAN at 500 eV (PAW, Γ point, dipole correction) then relaxed it for up to 12 steps, towards 0.12 eV/Å. Atoms tagged 0 stayed where the potentials put them, and those tagged 2 moved as one body. The undoped stacks' and crystalline oxides' values were calculated beforehand in the DFT code, with the same PAW files. A threshold shift is the vacuum step of a blank, which is the same stack with a layer of HfO₂, less this stack's.", "check_against_measurements": "This method missed its check: for six elements, differences between mean shifts were 0.32 V off, where 0.25 was allowed and predicting no change gives 0.44. That supports a large change's direction, and not its size. The other quantities are unchecked. Measured with Al alone, in other stacks: +40 mV for each 10¹⁴/cm² (Suarez-Segovia et al., IEEE Electron Device Letters), and +0.12 V for 0.56 nm of its oxide (Zheng et al., IEEE Transactions on Electron Devices, 2022). No measured shift was compared for Ba.", "limits": "There is no silicon channel, gate metal or fixed charge, and the layer was put at the interface by hand. The potentials have no explicit long-range electrostatics. PET-MAD's energies favour large dipoles more than r²SCAN's do, so it probably exaggerates differences between layers. The slab's free faces can set its gap. The melt's height is fixed by an assumed volume for each oxide, which the added thickness mostly repeats.", "note": "This is one small glass. Its step scatters from glass to glass by 0.6 to 1.2 V, depending on the layer, so only the mean of many is a prediction. A state's shares are as the DFT code divides it among the atoms, and another division would give other shares.", "zero_of_the_shifts": "The blank only adds HfO₂ to HfO₂, which should shift nothing, yet its vacuum step lies 0.26 ± 0.05 V from that of the stack with no layer, for an unknown cause. So the zero of these shifts is unsure by about that much, and those from the blank were mostly more negative than the measured ones.", "threshold_shift_of_all_cells_V": {"mean": -0.695, "standard_error": 0.081, "cells": 128, "mean_from_the_stack_with_no_layer": -0.43}, "r2SCAN": {"vacuum_step_hafnia_less_silica_eV": -1.343, "slab_gap_eV": 3.772, "highest_filled_state_shares": {"O": 0.94, "Si": 0.0, "Hf": 0.01, "Al": 0.02, "Ba": 0.04}, "lowest_empty_state_shares": {"O": 0.39, "Si": 0.0, "Hf": 0.61, "Al": 0.0, "Ba": 0.0}, "threshold_shift_V": 0.459, "largest_force_left_eV_per_angstrom": 0.111, "dopants": {"Al": {"effective_coordination_number": 4.13, "oxygen_bond_angstrom": 1.792, "share_of_its_oxygens_on_Si": 0.29, "share_of_its_oxygens_on_Hf": 0.65}, "Ba": {"effective_coordination_number": 4.88, "oxygen_bond_angstrom": 2.683, "share_of_its_oxygens_on_Si": 0.41, "share_of_its_oxygens_on_Hf": 0.65}}, "Si_O_Si_bridges": 44, "oxygens_on_one_Si": 9, "O_O_bonds": 0}, "structure_from_the_learned_potentials": {"cell_angstrom": [10.5, 10.5, 29.0], "elements": "O Si O O O O Si O O O Si O O Si O O Si Si Si O O Si O O O Si Si O Si O O O Si O O Si Si O O Si O Si O Si O O O O Si Si O O Si O O Si O O Si O O O O O O O Si O O O Si O O O Hf O O O O O Hf O O Hf O O Hf O O O Hf O O O Hf O O O Hf O Hf O O O O O O O O O O O Hf O O Hf Hf Hf O O Hf O O Hf Hf Hf Hf Hf Hf Hf O O O Hf Hf Hf O O O O O O Hf O Al O Al Ba O Al O O Ba Ba Ba Al O O O O O O", "tags": "010010001011001101110100101100110100100110001000000100100001011101101111112212221112112212212112212111222112122222112122222121222111111121111212111111111111111111", "positions_angstrom": [[7.891, 5.193, 6.353], [9.319, 1.858, 10.493], [6.822, 0.282, 8.082], [1.609, 0.13, 8.033], [1.91, 1.473, 10.293], [0.536, 1.276, 5.911], [8.693, 3.921, 7.017], [8.406, 7.182, 8.054], [3.599, 8.986, 11.989], [0.491, 7.145, 7.946], [8.799, 4.718, 10.116], [7.817, 1.759, 9.896], [2.058, 3.404, 5.403], [9.74, 7.282, 8.992], [9.682, 6.084, 10.138], [7.054, 8.931, 9.98], [4.563, 2.6, 8.291], [2.39, 8.044, 11.396], [3.253, 5.079, 11.952], [7.302, 5.024, 10.693], [5.439, 8.671, 7.786], [8.507, 7.465, 16.684], [3.94, 5.146, 5.264], [1.858, 6.798, 5.673], [3.074, 5.265, 10.197], [4.308, 0.776, 5.962], [5.993, 5.968, 11.002], [1.02, 8.772, 11.853], [6.03, 9.64, 8.936], [7.02, 7.79, 5.88], [6.049, 9.835, 12.24], [3.946, 1.101, 11.95], [7.302, 1.797, 8.348], [9.834, 8.693, 9.732], [4.41, 7.724, 5.518], [0.564, 7.515, 6.35], [7.097, 8.717, 11.592], [9.622, 7.086, 5.722], [4.414, 2.258, 5.214], [3.165, 2.205, 11.017], [9.711, 0.716, 11.557], [1.221, 1.483, 8.835], [6.127, 2.892, 8.389], [3.434, 6.524, 6.0], [4.949, 5.178, 11.966], [3.928, 3.719, 7.337], [5.436, 10.142, 5.605], [4.317, 1.161, 7.554], [8.194, 6.815, 6.473], [3.628, 3.622, 5.748], [8.135, 2.38, 7.064], [2.466, 6.613, 12.208], [0.884, 2.815, 6.332], [3.536, 6.479, 7.61], [10.15, 1.575, 9.135], [1.424, 10.497, 6.411], [8.848, 4.271, 8.577], [2.868, 0.084, 5.675], [5.616, 8.594, 6.169], [9.422, 3.453, 11.001], [0.703, 9.109, 6.092], [6.591, 7.202, 11.899], [2.711, 3.471, 11.873], [4.848, 10.197, 9.917], [10.112, 3.799, 6.243], [4.104, 2.648, 9.805], [3.612, 6.471, 9.258], [1.507, 2.741, 7.848], [5.226, 6.538, 9.686], [7.326, 7.568, 15.598], [4.594, 10.167, 11.529], [2.779, 7.787, 9.829], [4.594, 0.32, 18.356], [6.691, 8.672, 19.813], [10.109, 0.659, 22.257], [8.361, 10.043, 21.97], [5.871, 2.768, 17.763], [6.609, 9.721, 23.782], [8.36, 7.319, 21.778], [8.356, 2.07, 21.77], [10.115, 5.118, 17.733], [10.068, 6.248, 20.046], [8.308, 0.725, 18.254], [4.858, 8.573, 23.359], [3.14, 4.891, 13.715], [10.149, 1.315, 19.959], [1.357, 8.575, 23.362], [1.357, 4.796, 21.972], [6.577, 0.835, 20.06], [4.858, 10.044, 21.967], [8.358, 3.32, 23.356], [6.332, 0.282, 16.31], [8.359, 4.794, 21.97], [10.283, 4.172, 16.076], [8.443, 7.585, 19.723], [3.109, 2.028, 23.726], [3.113, 7.279, 23.735], [2.839, 4.574, 16.541], [6.608, 5.908, 22.261], [3.356, 8.644, 19.665], [1.333, 7.673, 19.631], [3.339, 3.319, 19.488], [4.856, 4.796, 21.971], [6.605, 7.28, 23.73], [6.607, 2.028, 23.724], [2.958, 6.21, 20.16], [4.777, 5.693, 18.438], [4.854, 7.32, 21.775], [5.572, 8.143, 17.662], [4.856, 2.07, 21.77], [10.104, 2.027, 23.729], [1.358, 10.045, 21.969], [3.108, 0.659, 22.255], [1.355, 7.322, 21.78], [8.196, 6.325, 17.918], [8.19, 2.16, 19.639], [8.36, 8.572, 23.361], [2.831, 5.01, 18.506], [3.107, 9.721, 23.782], [1.354, 2.072, 21.772], [4.857, 3.32, 23.356], [10.11, 9.719, 23.786], [10.105, 7.277, 23.738], [1.501, 2.258, 19.699], [10.108, 5.91, 22.264], [10.257, 10.346, 18.05], [1.356, 3.323, 23.358], [6.61, 0.657, 22.254], [3.107, 5.911, 22.263], [6.52, 10.037, 18.146], [1.509, 9.176, 18.2], [6.487, 3.403, 20.015], [9.884, 6.871, 16.146], [6.649, 4.695, 18.42], [4.994, 7.424, 19.599], [4.942, 2.045, 19.564], [6.607, 4.469, 23.784], [4.298, 6.79, 15.38], [1.337, 6.387, 18.038], [1.637, 1.097, 18.095], [10.324, 0.209, 16.166], [10.107, 4.468, 23.786], [4.306, 4.647, 15.261], [3.106, 4.469, 23.786], [2.943, 10.179, 18.79], [4.525, 2.668, 15.347], [5.998, 2.03, 16.077], [1.578, 2.294, 15.713], [8.6, 3.826, 18.514], [5.738, 7.041, 16.269], [8.526, 8.796, 17.635], [8.547, 8.943, 12.253], [1.834, 7.013, 14.879], [8.241, 0.11, 14.578], [8.243, 4.595, 14.462], [9.983, 9.431, 11.289], [6.726, 6.106, 20.072], [0.959, 3.907, 18.72], [7.368, 2.499, 15.086], [10.048, 8.832, 19.742], [6.198, 5.221, 16.312], [3.038, 0.87, 20.194]]}, "structure_after_r2SCAN": {"cell_angstrom": [10.5, 10.5, 29.0], "elements": "O Si O O O O Si O O O Si O O Si O O Si Si Si O O Si O O O Si Si O Si O O O Si O O Si Si O O Si O Si O Si O O O O Si Si O O Si O O Si O O Si O O O O O O O Si O O O Si O O O Hf O O O O O Hf O O Hf O O Hf O O O Hf O O O Hf O O O Hf O Hf O O O O O O O O O O O Hf O O Hf Hf Hf O O Hf O O Hf Hf Hf Hf Hf Hf Hf O O O Hf Hf Hf O O O O O O Hf O Al O Al Ba O Al O O Ba Ba Ba Al O O O O O O", "tags": "010010001011001101110100101100110100100110001000000100100001011101101111112212221112112212212112212111222112122222112122222121222111111121111212111111111111111111", "positions_angstrom": [[7.891, 5.193, 6.353], [9.322, 1.919, 10.452], [6.822, 0.282, 8.082], [1.609, 0.13, 8.033], [1.908, 1.489, 10.291], [0.536, 1.276, 5.911], [8.693, 3.921, 7.017], [8.406, 7.182, 8.054], [3.626, 9.027, 11.951], [0.491, 7.145, 7.946], [8.771, 4.742, 10.097], [7.814, 1.794, 9.895], [2.058, 3.404, 5.403], [9.74, 7.282, 8.992], [9.658, 6.107, 10.16], [7.046, 8.917, 9.965], [4.563, 2.6, 8.291], [2.404, 8.179, 11.245], [3.144, 5.193, 11.848], [7.275, 5.026, 10.688], [5.439, 8.671, 7.786], [8.908, 7.938, 15.984], [3.94, 5.146, 5.264], [1.858, 6.798, 5.673], [3.066, 5.302, 10.126], [4.308, 0.776, 5.962], [5.996, 6.013, 11.006], [1.079, 8.977, 11.686], [6.03, 9.64, 8.936], [7.02, 7.79, 5.88], [6.078, 9.866, 12.21], [3.957, 1.141, 11.931], [7.302, 1.797, 8.348], [9.83, 8.723, 9.654], [4.41, 7.724, 5.518], [0.564, 7.515, 6.35], [7.124, 8.749, 11.582], [9.622, 7.086, 5.722], [4.414, 2.258, 5.214], [3.165, 2.233, 10.998], [9.742, 0.78, 11.5], [1.221, 1.483, 8.835], [6.127, 2.892, 8.389], [3.434, 6.524, 6.0], [4.901, 5.298, 12.009], [3.928, 3.719, 7.337], [5.436, 10.142, 5.605], [4.317, 1.161, 7.554], [8.194, 6.815, 6.473], [3.628, 3.622, 5.748], [8.135, 2.38, 7.064], [2.353, 6.735, 11.986], [0.884, 2.815, 6.332], [3.536, 6.479, 7.61], [10.144, 1.607, 9.099], [1.424, 10.497, 6.411], [8.848, 4.271, 8.577], [2.868, 0.084, 5.675], [5.616, 8.594, 6.169], [9.428, 3.5, 10.986], [0.703, 9.109, 6.092], [6.646, 7.219, 11.892], [2.691, 3.518, 11.826], [4.862, 10.242, 9.902], [10.112, 3.799, 6.243], [4.105, 2.684, 9.8], [3.636, 6.525, 9.223], [1.507, 2.741, 7.848], [5.234, 6.553, 9.687], [7.744, 8.001, 14.885], [4.632, 10.213, 11.515], [2.859, 7.894, 9.709], [5.039, 0.822, 17.635], [7.149, 9.19, 19.073], [10.571, 1.187, 21.523], [8.824, 10.571, 21.236], [6.311, 3.254, 17.049], [7.072, 10.249, 23.048], [8.822, 7.848, 21.044], [8.819, 2.598, 21.036], [10.569, 5.618, 17.094], [10.528, 6.761, 19.294], [8.774, 1.24, 17.484], [5.32, 9.102, 22.625], [2.982, 5.126, 13.535], [10.598, 1.822, 19.228], [1.82, 9.104, 22.628], [1.82, 5.325, 21.238], [7.04, 1.338, 19.321], [5.32, 10.572, 21.233], [8.82, 3.849, 22.622], [6.726, 0.806, 15.596], [8.821, 5.323, 21.236], [10.767, 4.639, 15.48], [8.885, 8.106, 18.995], [3.572, 2.556, 22.992], [3.575, 7.808, 23.001], [3.525, 4.883, 16.011], [7.071, 6.436, 21.527], [3.8, 9.164, 18.928], [1.815, 8.181, 18.882], [3.794, 3.813, 18.871], [5.318, 5.324, 21.237], [7.067, 7.808, 22.996], [7.07, 2.557, 22.99], [3.426, 6.752, 19.453], [5.245, 6.224, 17.769], [5.317, 7.849, 21.041], [6.0, 8.644, 16.919], [5.318, 2.598, 21.036], [10.567, 2.555, 22.995], [1.82, 10.573, 21.235], [3.57, 1.187, 21.521], [1.817, 7.851, 21.046], [8.603, 6.83, 17.228], [8.64, 2.66, 18.89], [8.822, 9.101, 22.627], [3.31, 5.473, 17.856], [3.569, 10.25, 23.048], [1.817, 2.6, 21.038], [5.319, 3.849, 22.622], [10.572, 10.248, 23.052], [10.568, 7.806, 23.004], [1.962, 2.756, 18.98], [10.57, 6.439, 21.53], [10.751, 10.869, 17.343], [1.819, 3.851, 22.624], [7.072, 1.186, 21.52], [3.569, 6.439, 21.529], [6.964, 10.554, 17.403], [1.995, 9.645, 17.409], [6.932, 3.9, 19.294], [10.289, 7.321, 15.488], [7.08, 5.193, 17.715], [5.448, 7.948, 18.875], [5.388, 2.54, 18.836], [7.07, 4.997, 23.05], [4.754, 7.214, 14.627], [1.85, 6.877, 17.296], [2.105, 1.583, 17.389], [10.854, 0.642, 15.462], [10.57, 4.996, 23.052], [4.752, 5.114, 14.499], [3.568, 4.997, 23.052], [3.393, 10.695, 18.041], [5.096, 3.17, 14.497], [6.502, 2.564, 15.354], [2.106, 2.838, 14.894], [9.04, 4.341, 17.816], [6.166, 7.489, 15.563], [8.935, 9.303, 16.875], [8.605, 8.979, 12.144], [2.258, 7.706, 14.61], [8.734, 0.585, 14.089], [8.798, 5.124, 13.854], [9.997, 9.5, 11.176], [7.192, 6.629, 19.37], [1.421, 4.436, 18.09], [7.933, 3.007, 14.457], [10.519, 9.336, 18.962], [6.62, 5.676, 15.633], [3.488, 1.355, 19.469]]}, "run_times": ["melt and quench of 2 cells with the learned potential PET-MAD, 64 runs (162 atoms): 2,515 to 5,271 s each on 4 vCPUs (AMD EPYC, Intel Xeon).", "r²SCAN relaxation, 128 runs (162 atoms): 84 to 915 s each on 16 vCPUs (AMD EPYC, Intel Xeon).", "HSE06 single point, 4 runs (162 atoms): 379 to 1,149 s each on 16 vCPUs (AMD EPYC, Intel Xeon)."]}